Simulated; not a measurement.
{"formula": "V2O5", "space_group": "C2/m", "property": "relaxed structure and formation energy", "method": {"name": "r²SCAN+rVV10", "program": "dft", "known_error": "On layered crystals in our tests, it missed measured formation enthalpies by 0.08 eV per atom and volumes by 1.9% on average. Its competing phases and elements may have used any of our builds. Put on one zero, their energies agreed within 0.13 meV per atom in nine of ten, but about one magnetic run in fifty ended in another state."}, "notes": ["A learned potential took the relaxation's first steps, and DFT finished it. No distortion of lower symmetry was looked for, except any that an order of spins or orbitals brings, so the crystal may be unstable against one.", "The hull is built from a list of measured and predicted phases of these elements, in the same method. Most of those were relaxed by a learned potential and then loosely by DFT, which in a few left the potential's cell as it was.", "In our tests the cohesive energies of 22 transition metals missed by 0.4 eV per atom on average, and a compound carries its elements' errors in proportion.", "A label such as O1 counts that element's sites, in the structure's order.", "The formation energy is relative to bcc V and O₂ molecules.", "The gap in r²SCAN+rVV10 is typically 20 to 30% too narrow, by our tests."], "caution": "Some of these results are doubtful; see the notes after them.", "values": {"formation_energy_eV_per_atom": -2.492, "energy_above_hull_meV_per_atom": 15, "cohesive_energy_eV_per_atom": 5.94, "band_gap_eV": 1.91, "gap_is_direct": false, "least_direct_gap_eV": 2.06, "density_g_per_cm3": 3.5, "volume_Å3_per_atom": 12.34, "magnetic_order": "none", "dimensions_of_bonding": 3, "is_polar": false, "nearest_neighbours_Å": {"V–O": 1.58}, "neighbours": {"V": "5 O at 1.58 to 2.02 Å [distorted VO₅ square pyramid; 1 more O at 2.66 Å]", "O1": "2 V at 1.77 Å (180° apart)", "O2": "1 V at 1.58 Å", "O3": "3 V (2 at 1.87 and 1 at 2.02 Å)"}, "shortest_distances_of_other_pairs_Å": {"V–V": 3.08}, "lowest_mixture_of_other_formulas": [{"formula": "V3O7", "space_group": "I4/mmm", "share_of_atoms": 0.952, "formation_energy_eV_per_atom": -2.563, "structure_is_from": "the Materials Project"}, {"formula": "O2", "space_group": "C2/m", "share_of_atoms": 0.048, "formation_energy_eV_per_atom": -0.068, "structure_is_from": "the Materials Project"}], "energy_above_that_mixture_meV_per_atom": -48}, "measured": ["Measured on V2O5 (Pmmn): band gap 2.2 eV.", "Measured on V2O5 (Pmmn): cohesive energy 5.68 eV per atom (atomization enthalpy at 298 K, from measured heats, thermochemical cycle).", "Measured on V2O5 (orthorhombic, Pmmn): cohesive energy 3802 kJ/mol, or 5.629 eV per atom (atomization energy at 0 K).", "Measured on V2O5 (orthorhombic, Pmmn): cohesive energy 5.629 eV per atom (atomization energy at 0 K).", "Measured on V2O5 (shcherbinaite, Pmmn): density 3.36 g/cm³ (synthetic).", "Measured on V2O5 (rhombic, Pmmn): density 3.357 g/cm³ (291 K).", "Measured on V2O5 (Pmmn): formation enthalpy -370.6 kcal/mol (298.15 K).", "Measured on V2O5 (Pmmn): formation enthalpy -1559 kJ/mol (298 K).", "Measured on V2O5 (Pmmn): formation enthalpy -1556 kJ/mol (298 K).", "Measured on V2O5 (orthorhombic, Pmmn): optical gap 2.2 eV (single crystal, optical absorption edge).", "Measured on V2O5 (orthorhombic alpha-V2O5, Pmmn): optical gap 2.47 eV (powder, UV-Vis absorption).", "Measured on V2O5 (Pmmn): smallest direct gap 2.3 eV (powder, diffuse reflectance).", "Measured: volume 12.42 Å³/atom (diffraction)."], "structure": {"cell": {"a": 11.509, "b": 3.539, "c": 4.241, "beta": 90.38}, "sites": [["V", "4i", 0.1483, 0, 0.1091], ["O", "2a", 0, 0, 0], ["O", "4i", 0.1467, 0, 0.4811], ["O", "4i", 0.3186, 0, 0.9988]], "relaxed_in": "r²SCAN+rVV10", "before_relaxation": {"source": "a calculated one from the Alexandria database", "space_group": "P-1", "cell": {"a": 4.671, "b": 6.631, "c": 6.732, "alpha": 75.6, "beta": 89.53, "gamma": 89.34}, "sites": [["V", "2i", 0.1059, 0.184, 0.3159], ["V", "2i", 0.1099, 0.2831, 0.789], ["O", "2i", 0.0037, 0.1932, 0.0498], ["O", "2i", 0.0081, 0.1156, 0.6149], ["O", "2i", 0.0136, 0.4552, 0.3005], ["O", "2i", 0.4504, 0.1809, 0.3142], ["O", "2i", 0.4557, 0.2887, 0.7848]]}}, "notes_on_the_results": {"notes": ["The crystal's relaxation moved far from the starting structure.", "The crystal's relaxation began in space group P-1 with 14 atoms in the primitive cell, and ended within 0.03 Å of the higher symmetry of space group C2/m.", "Through its 5 O, V shares edges with 2 V, and corners with 3 V (V–O–V 143 to 180°).", "The strongest bonds, judged by their lengths, form layers, but the longer bonds between those add up to enough for the network to count as three-dimensional. They wouldn't if all were about 0.1 Å longer, so calling it three-dimensional says little about how firmly the layers hold.", "The crystal lies 15 meV per atom above another structure of this formula, one from our own calculations in space group P4/n. That structure has a formation energy of −2.507 eV per atom and 12.1 Å³ per atom, and is listed with 14 atoms in its primitive cell. On its own mesh of k-points, that structure's gap is 1.6 eV in r²SCAN+rVV10.", "Another structure of this formula, a measured one (COD 2020756) in space group Pmmn, lies 1 meV per atom below the crystal, which counts as a tie, and has nearly the same volume.", "No moments survive from a start with parallel spins.", "The band gap is indirect, from the zone-boundary point k = (1, 0, −0.5) to the zone-boundary point k = (1, 0, 0). The least direct gap lies at the zone-boundary point k = (1, 0, −0.5). Here k is in the reciprocal axes of the conventional cell."]}, "run_times": {"relaxation_and_ground_state": ["The learned potential PET-OMat, first guess at the structure, which DFT may not use (14 atoms): 12 s on 4 vCPUs (AMD EPYC).", "r²SCAN+rVV10 single point (14 atoms, 48 k-points, spin-polarised): 7 s on 16 vCPUs (AMD EPYC).", "r²SCAN+rVV10 single point (7 atoms, 120 k-points, spin-polarised): 10 s on 4 vCPUs (AMD EPYC).", "r²SCAN+rVV10 relaxation, 4 runs: from 5 s (14 atoms, 54 k-points, 2 steps) to 21 s (14 atoms, 48 k-points, 15 steps) on 16 vCPUs (AMD EPYC), summing to 43 s.", "r²SCAN+rVV10 relaxation (7 atoms, 120 k-points, 2 steps): 6 s on 4 vCPUs (AMD EPYC).", "r²SCAN+rVV10 single point with band energies, 2 runs (7 atoms, 120 k-points): 5 s (bands at 18 k-points) and 12 s (bands at 165 k-points) on 4 vCPUs (AMD EPYC).", "Together these used 16 vCPU-minutes."]}}